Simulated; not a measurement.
{"formula": "Cr2Ti4O11", "space_group": "P-1", "property": "relaxed structure and formation energy", "method": {"name": "r²SCAN+U (U = 1 eV on Cr and 1.4 eV on Ti)", "program": "dft", "known_error": "On oxides and halides with a U in our tests, it missed measured formation enthalpies by 0.03 eV per atom and volumes by 1% on average. Its competing phases and elements may have used any of our builds. Put on one zero, their energies agreed within 0.13 meV per atom in nine of ten, but about one magnetic run in fifty ended in another state."}, "notes": ["A learned potential took the relaxation's first steps, and DFT finished it. No distortion of lower symmetry was looked for, except any that an order of spins or orbitals brings, so the crystal may be unstable against one.", "The hull is built from a list of measured and predicted phases of these elements, in the same method. Most of those were relaxed by a learned potential and then loosely by DFT, which in a few left the potential's cell as it was.", "The energies of the metals with a U, and of O₂, F₂ and Cl₂, each have a shift that is fitted to measured formation enthalpies.", "A label such as Cr1 counts that element's sites, in the structure's order.", "The formation energy is relative to Cr's fitted energy, Ti's fitted energy and O₂'s fitted energy.", "Our list of phases has no other structure of this formula, so none was compared.", "Its gap is called direct or indirect in the zone of the magnetic cell, which is twice as large as the crystal's primitive cell and folds its bands.", "In our tests on oxides, the gap in r²SCAN with a U missed measured ones by 0.5 eV on average, and was about as often too wide as too narrow.", "r²SCAN+U can choose the wrong magnetic order, or give one to a crystal that really has none."], "values": {"formation_energy_eV_per_atom": -2.999, "energy_above_hull_meV_per_atom": 30, "band_gap_eV": 1.72, "gap_is_direct": false, "least_direct_gap_eV": 1.78, "density_g_per_cm3": 4.46, "volume_Å3_per_atom": 10.32, "magnetic_order": "antiferromagnetic", "kind_of_order_is_decided_in_this_method": true, "net_moment_μB_per_formula_unit": 0.0, "dimensions_of_bonding": 3, "is_polar": false, "nearest_neighbours_Å": {"Ti–O": 1.87, "Cr–O": 1.93}, "neighbours": {"Cr1 and Cr2": "6 O at 1.93 to 2.06 Å [CrO₆ octahedron, angles 80 to 103°]", "Ti1, Ti2, Ti3 and Ti4": "6 O at 1.87 to 2.16 Å [TiO₆ octahedron, uneven bonds, angles 80 to 104°]", "O1 and O6": "3 Cr at 1.98 to 2.06 Å and 1 Ti at 2.03 Å", "O2": "2 Ti at 1.93 Å and 1 Cr at 1.94 Å", "O3, O4, O8, O9 and O10": "3 Ti at 1.87 to 2.04 Å", "O5": "2 Ti at 1.96 and 2.16 Å and 2 Cr at 2.05 and 2.06 Å", "O7": "2 Ti at 1.92 and 1.96 Å and 1 Cr at 1.94 Å", "O11": "1 Ti at 1.89 Å and 2 Cr at 1.93 Å"}, "shortest_distances_of_other_pairs_Å": {"Cr–Cr": 2.62, "Cr–Ti": 2.93, "Ti–Ti": 2.95}, "lowest_mixture_of_other_formulas": [{"formula": "TiO2", "space_group": "I4_1/amd", "share_of_atoms": 0.706, "formation_energy_eV_per_atom": -3.301, "structure_is_from": "the Materials Project"}, {"formula": "Cr2O3", "space_group": "R-3c", "share_of_atoms": 0.294, "formation_energy_eV_per_atom": -2.375, "structure_is_from": "the Materials Project"}], "energy_above_that_mixture_meV_per_atom": 30}, "structure": {"cell": {"a": 5.466, "b": 7.159, "c": 9.603, "alpha": 89.98, "beta": 99.09, "gamma": 108.68}, "sites": [["Cr", "2i", 0.1639, 0.1921, 0.4437], ["Cr", "2i", 0.1759, 0.6911, 0.4462], ["Ti", "2i", 0.2249, 0.6432, 0.0909], ["Ti", "2i", 0.227, 0.1405, 0.0919], ["Ti", "2i", 0.313, 0.0638, 0.7415], ["Ti", "2i", 0.3178, 0.5673, 0.7296], ["O", "2i", 0.0102, 0.4055, 0.3883], ["O", "2i", 0.0523, 0.0726, 0.2529], ["O", "2i", 0.0983, 0.8613, 0.0262], ["O", "2i", 0.1233, 0.5177, 0.895], ["O", "2i", 0.1835, 0.2964, 0.6465], ["O", "2i", 0.2176, 0.9582, 0.5371], ["O", "2i", 0.3382, 0.7597, 0.2795], ["O", "2i", 0.3624, 0.4192, 0.1522], ["O", "2i", 0.4091, 0.1993, 0.9222], ["O", "2i", 0.4379, 0.8563, 0.7999], ["O", "2i", 0.4756, 0.6665, 0.571]], "relaxed_in": "r²SCAN+U (U = 1 eV on Cr and 1.4 eV on Ti)", "before_relaxation": {"source": "a calculated one from the Open Quantum Materials Database", "space_group": "P-1", "cell": {"a": 5.496, "b": 7.162, "c": 9.645, "alpha": 90.1, "beta": 99.56, "gamma": 108.67}, "sites": [["Cr", "2i", 0.1662, 0.1906, 0.4426], ["Cr", "2i", 0.1794, 0.6898, 0.4456], ["Ti", "2i", 0.2256, 0.6437, 0.0896], ["Ti", "2i", 0.2284, 0.1398, 0.0922], ["Ti", "2i", 0.3111, 0.066, 0.7422], ["Ti", "2i", 0.3169, 0.5659, 0.7311], ["O", "2i", 0.0081, 0.4031, 0.3871], ["O", "2i", 0.0537, 0.068, 0.2516], ["O", "2i", 0.1006, 0.8609, 0.0245], ["O", "2i", 0.1239, 0.5158, 0.8947], ["O", "2i", 0.1819, 0.2951, 0.646], ["O", "2i", 0.2197, 0.9574, 0.5383], ["O", "2i", 0.3408, 0.7603, 0.2791], ["O", "2i", 0.3594, 0.419, 0.1522], ["O", "2i", 0.4082, 0.2026, 0.9233], ["O", "2i", 0.4353, 0.8559, 0.801], ["O", "2i", 0.4765, 0.6624, 0.5727]]}}, "notes_on_the_results": {"notes": ["Through its 6 O, each Cr shares a face with 1 Cr, edges with 1 Cr and 2 Ti, and corners with 3 Cr (Cr–O–Cr 125 to 128°) and 4 Ti. Through their 6 O, Ti1 and Ti2 each share edges with 2 Ti, and corners with 1 Cr and 7 Ti (Ti–O–Ti 129 to 131°). Through their 6 O, Ti3 and Ti4 each share edges with 2 Cr and 1 Ti, and corners with 3 Cr and 5 Ti (Ti–O–Ti 122 to 131°).", "The TiO₂ in the mixture lies 8 meV per atom below its usual form, which is in space group P4_2/mnm (COD 9001681).", "Occupations of the d shells' natural orbitals, out of 1 for each spin, with U = 1 eV on Cr and 1.4 eV on Ti: Cr1, majority 0.98, 0.97 × 2, 0.32, 0.30 and minority 0.24, 0.23, 0.11, 0.09, 0.08; Cr2, majority 0.98, 0.97, 0.96, 0.32, 0.31 and minority 0.25, 0.23, 0.11, 0.09 × 2; Ti1, majority 0.31, 0.28, 0.18, 0.16, 0.14 and minority 0.30, 0.28, 0.17, 0.16, 0.14; Ti2, majority 0.30, 0.29, 0.18, 0.16, 0.13 and minority 0.30, 0.29, 0.17, 0.16, 0.13. Other sites are left out."]}, "run_times": {"relaxation_and_ground_state": ["The learned potential PET-OMat, first guess at the structure, which DFT may not use (34 atoms): 9 s on 4 vCPUs (Intel Xeon).", "r²SCAN+U single point, 44 runs: from 10 s (34 atoms, 30 k-points, light settings) to 88 s (68 atoms, 72 k-points, spin-polarised) on 16 vCPUs (AMD EPYC), summing to 19 min.", "r²SCAN+U relaxation, 3 runs (spin-polarised): from 40 s (34 atoms, 30 k-points, 7 steps) to 58 s (68 atoms, 18 k-points, 8 steps) on 16 vCPUs (AMD EPYC), summing to 2.3 min.", "r²SCAN+U single point with band energies, 2 runs (68 atoms, 72 k-points, spin-polarised): 2.0 min (bands at 47 k-points) and 3.4 min (bands at 94 k-points) on 16 vCPUs (AMD EPYC).", "Together these used 7.0 vCPU-hours."]}}